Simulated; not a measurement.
{"formula": "AgMg2GaTe4", "space_group": "I-42m", "property": "lattice thermal conductivity", "of": {"temperature_K": 600}, "method": {"name": "the phonons' Boltzmann equation with three-phonon, four-phonon and isotope scattering, and wave-like tunnelling between branches, on forces from r²SCAN+rVV10", "program": "The DFT code, phono3py 4.13 and FourPhonon 1.3, with our own scripts for the force constants", "known_error": "In our tests near 300 K, some in PBEsol, crystals that were too anharmonic for this method or had imaginary modes came out at 0.3 to 4 times the measured value."}, "notes": ["The crystal is taken as perfectly ordered, and any mixing of its elements on one kind of site, as in a solid solution, would usually lower the conductivity, and greatly if their masses differ widely.", "Wavevectors q are in the reciprocal axes of the conventional cell.", "The values leave out spin–orbit coupling.", "The remaining notes are on the crystal's structure and ground state.", "r²SCAN+rVV10 puts Cu's and Ag's filled d levels too high, so such a compound's gap is typically 0.6 to 1.1 eV too narrow, and can close.", "With spin–orbit coupling a gap in r²SCAN+rVV10 is usually too narrow, so it needn't be nearer the real one than the gap without."], "caution": "Some of these results are doubtful; see the notes after them.", "values": {"conductivity_W_per_m_K": null}, "structure": {"cell": {"a": 6.403, "c": 12.398}, "sites": [["Ag", "2a", 0, 0, 0], ["Mg", "4d", 0, 0.5, 0.25], ["Ga", "2b", 0, 0, 0.5], ["Te", "8i", 0.2383, 0.2383, 0.3792]], "relaxed_in": "r²SCAN+rVV10", "starting_structure": "a calculated one from the Alexandria database"}, "ground_state": {"method": "r²SCAN+rVV10", "program": "dft", "energy_above_hull_meV_per_atom": 15, "magnetic_order": "none"}, "notes_on_the_results": {"notes": ["The conductivity isn't settled, since in displacements as large as thermal motion's at 600 K the cubic forces are 31.6% of the harmonic ones, and we trust force constants of the lattice at rest only up to 30%. Its phonons' widths are on average 4.5% of their frequencies. The fitted force constants give no imaginary phonon.", "The solution itself came to 1.10 W/(m K), as a mean over directions. That and the figures below may be far off, and count as no values. In our tests, crystals that were too anharmonic mostly came out at 0.4 to 0.9 times their measured conductivities, but CuI at 4 times. The force constants were fitted to the forces in 140 randomly displaced supercells, with Born charges found by perturbation theory with r²SCAN.", "By direction, the solution came to 1.11 W/(m K) in the plane of a and b, and 1.08 along c.", "The heat capacity is 1.29 MJ/(m³ K). In displacements as large as classical thermal motion's, the cubic forces are 32% of the harmonic ones. The strongest bonds set that figure, which says little of a loosely held atom. Over all the modes, most of which carry little heat, the phonons' widths are on average 4.5% of their frequencies, and would be 1.8% without four-phonon scattering. Four-phonon collisions make 36% of the scattering of those that carry the heat.", "Half of the heat is carried by phonons below 23 cm⁻¹, and nine tenths below 70, in a spectrum that reaches 286 and whose widest gap runs from 139 to 196. Half is carried by free paths of over 36 nm, in modes that hold 0.52% of the heat capacity. Half is carried by phonons that are faster than 1.6 km/s, and half by those that live longer than 18 ps. These medians follow whichever modes still carry the heat, so more scattering can raise them.", "By frequency, in steps of 10 cm⁻¹ from zero, the shares of the heat are 14, 32, 20, 7, 6, 5, 6, 2 and 3%, with 5% above 90. By branch, counted from the lowest at each wavevector, the first 6 carry 32, 29, 13, 2, 4 and 2%, and the other 18 together 18%.", "These are the 8 modes with the largest shares of the heat on this mesh of 1,210 wavevectors, each with its number of equivalent wavevectors, its frequency, speed and lifetime, and their joint share: branch 1 at q = (1/11, 0, 0), ×4, 9 cm⁻¹, 1.9 km/s, 170 ps, 5.7%; branch 2 at q = (1/11, 0, 0), ×4, 9 cm⁻¹, 1.9 km/s, 110 ps, 3.8%; branch 2 at q = (1/11, 0, 1/5), ×8, 15 cm⁻¹, 2.0 km/s, 53 ps, 3.7%; branch 3 at q = (1/11, 0, 0), ×4, 16 cm⁻¹, 3.3 km/s, 33 ps, 3.4%; branch 1 at q = (1/11, 0, 1/5), ×8, 10 cm⁻¹, 1.3 km/s, 89 ps, 2.8%; branch 1 at q = (0, 0, 1/5), ×2, 10 cm⁻¹, 1.9 km/s, 140 ps, 2.8%; branch 2 at q = (0, 0, 1/5), ×2, 10 cm⁻¹, 1.9 km/s, 140 ps, 2.8%; branch 2 at q = (1/11, 1/11, 0), ×4, 14 cm⁻¹, 2.0 km/s, 81 ps, 2.7%. The modes nearest Γ also stand for the longer waves that the mesh misses, so their shares, and those of the lowest frequencies, depend on the mesh. The four-phonon rates are sampled at random, so the lifetime and share of a mode that is scattered mostly that way can be far off.", "It would be 65% higher without four-phonon scattering, the same with one isotope of each element, and 1% lower by relaxation times, which treat every collision as resisting the flow. Tunnelling between modes gives 10% of it, or 0.11 W/(m K), which is left out of the shares of the heat above. Our own correction for the longest sound waves, which phono3py's mesh samples poorly, gives 14% of the conductivity. In grains of 100 nm, whose walls scatter every phonon, it is 0.77 W/(m K), or 70% as much. Of the heat in those grains, tunnelling aside, half is carried below 29 cm⁻¹ and nine tenths below 82, and the lowest three branches carry 62%. With the bulk crystal's tunnelling, the conductivity within such a grain is 0.79 W/(m K) along a, 0.79 along b and 0.72 along c. Tunnelling isn't calculated again for the mean values without four-phonon scattering, with one isotope of each element and in grains, but is held at 0.11 W/(m K).", "By the fitted force constants, the lowest optical mode at Γ is 38 cm⁻¹, moving the atoms mostly perpendicular to c, with 58% of its kinetic energy on Te and 33% on Ag; and the lowest mode of the waves that double the cell, at q = (1/2, 1/2, 0), is 29 cm⁻¹, moving the atoms mostly perpendicular to c, with 49% of its kinetic energy on Te and 41% on Ag. Under 40 cm⁻¹ the fit can be off by tens of cm⁻¹, and can hide a weak instability.", "At 600 K its phonons are strongly damped. Heat then also shifts their frequencies, which is left out, and can change the value by a third or more.", "A separate calculation of its harmonic spectrum, by frozen waves, found no imaginary mode at its own wavevectors."]}, "run_times": {"this_property": ["Drawing of randomly displaced supercells: 1 s on 4 vCPUs (AMD EPYC).", "r²SCAN+rVV10 single point, 128 runs: from 8 s (32 atoms, 2×2×2 k-mesh) to 26 s (40 atoms, 16 k-points) on 16 vCPUs (AMD EPYC), summing to 30 min.", "r²SCAN+rVV10 single point, 16 runs (24 atoms, 9 k-points): 20 to 27 s each on 4 vCPUs (AMD EPYC), summing to 6.5 min.", "r²SCAN DFPT permittivity and Born charges with their ground state (8 atoms, 75 k-points, 7×7×7 k-mesh for the density and further k-points of its own for the field's response): 56 s on 16 vCPUs (AMD EPYC).", "phono3py and FourPhonon, phonon Boltzmann transport with three-phonon scattering and randomly sampled four-phonon processes, after a fit of force constants to given forces (8 atoms, 1,210 three-phonon q-points): 2.2 min on 16 vCPUs (Intel Xeon).", "Together these used 9.4 vCPU-hours."]}}